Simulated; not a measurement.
{"formula": "La2Au3Al6", "space_group": "P-62m", "property": "optical response and colour of a metal", "method": {"name": "r²SCAN", "program": "dft", "known_error": "In our tests on 21 metals, its reflectance near 633 nm missed the measured one by 4 percentage points in the median, but by 19 to 28 in copper, TiN and AuAl₂, and in an earlier test by 38 in VN."}, "notes": ["The spectrum is that of independent particles, without local fields or spin–orbit coupling. The free electrons' damping isn't calculated, but taken as 0.1 eV. The transitions between bands are smeared by 0.1 eV, and their lifetimes, which would smooth peaks and dips, are left out.", "A reflectance is a flat surface's at normal incidence, and the colour is that of its mirror reflection in daylight. They and ε are means over polarisations. The film is free-standing and has that mean ε, and the sunlight is AM1.5G. The sphere is far smaller than the wavelength, and a value for a range is a mean over photon energy. The dip is the lowest clear local minimum from 390 to 750 nm, and its place is only rough.", "r²SCAN puts the filled d bands of Au too high, so any transitions from them begin too low, in a true metal by some tenths of an eV. r²SCAN misplaces the f levels of La, so the transitions from or to them are unreliable.", "The lowest plasmon is taken as the first energy at which ε₁ rises through zero with an ε₂ under 2, or under 5 if that zero is sharp. The strongest peak of energy loss can lie far higher. Over 8 eV ε₁ often grazes zero, so the plasmon can be many eV wide, and another zero could have counted. Its energy hasn't been tested against measurement."], "structure": {"cell": {"a": 7.916, "c": 4.273}, "sites": [["La", "2c", "1/3", "2/3", 0], ["Au", "3g", 0.3664, 0, 0.5], ["Al", "3f", 0.191, 0, 0], ["Al", "3g", 0.6976, 0, 0.5]], "relaxed_in": "r²SCAN", "starting_structure": "a calculated one from the Alexandria database"}, "values": {"unscreened_plasma_energy_of_free_electrons_eV": 3.55, "least_unscreened_plasma_energy_over_polarisations_eV": 2.8, "polarisation_of_plasmon_and_onset": "along c", "lowest_plasmon_eV": 13.43, "interband_onset_eV": null, "reflectance_percent": {"450 nm": 50, "550 nm": 51, "633 nm": 48, "650 nm": 47}, "permittivity_at_633_nm": {"ε1": 6.0, "ε2": 16}, "dip_in_reflectance": {"wavelength_nm": 690, "reflectance_percent": 45}, "interband_ε2": {"0.5 eV": 69, "0.75 eV": 42, "1 eV": 31, "1.25 eV": 24, "1.5 eV": 21, "2 eV": 17, "3 eV": 17, "5 eV": 6.7}, "colour_CIELAB": {"L*": 77, "a*": -4, "b*": 0, "C*": 4}, "sunlight_absorbed_by_an_opaque_piece_percent": 44, "daylight_through_a_10_nm_film_percent": 23, "width_of_hyperbolic_range_eV": 0.0, "absorption_of_a_small_sphere_in_water_um2_per_um3": {"400 to 700 nm": 14, "700 to 1350 nm": 6.5}, "mean_interband_ε2_from_800_to_2500_nm": 34}, "ground_state": {"method": "r²SCAN", "program": "dft", "energy_above_hull_meV_per_atom": 66, "magnetic_order": "none"}, "notes_on_the_results": {"notes": ["The free electrons' plasma energy is 3.55 eV (2.8 across c and 4.7 along c). The plasmon is given for light polarised along c, where the crystal conducts best. That polarisation's ε₁ first rises through zero at 1.71 eV, but with an ε₂ of 17 that is too damped to count as a plasmon. The lowest zero that is sharp, or has little loss, is the plasmon at 13.43 eV.", "Up to 8 eV, the mean ε₂ of the transitions between bands has a local peak of 20 at 2.3 eV. For light polarised along c, the ε₂ of the transitions between bands is already over 1 at 0.3 eV, the lowest energy that is looked at, so no onset is given. A clear window, in which it stays under 1 just above the plasmon, is looked for only where the plasmon lies under 5 eV.", "At 633 nm, by axis, ε is 9.9 + 16i across c and −2.0 + 18i along c. Depending on the polarisation, it reflects 45% across c and 54% along c, a contrast of 9 points.", "Between 0.5 and 5 eV, a small sphere of it in water absorbs with its most prominent peak at 1.72 eV, where its cross-section for each volume is 11 μm² per μm³ and ε is 1.5 + 13i for the polarisation that absorbs most. By 5 eV that cross-section has risen further, to 74. The sphere's plasmon needs ε₁ near −3.5 and a small ε₂.", "From 2.33 eV to 3.04 eV, ε₁ is negative for one polarisation and positive for another, and that is the widest of several such stretches. But to count as hyperbolic it has to be larger in size than ε₂ in both, and no such range is 0.05 eV wide. Within that stretch it comes nearest at 2.41 eV, where ε is 3.3 + 21i across c and −3.3 + 19i along c."]}, "run_times": {"this_property": ["r²SCAN single point with independent-particle optics (11 atoms, 360 k-points, 141 bands, k·p interpolation between the k-points): 1.8 min on 4 vCPUs (AMD EPYC)."]}}